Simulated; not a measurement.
{"formula": "Sc4MgO", "space_group": "C2/c", "property": "magnetic ground state among collinear orders", "method": {"name": "r²SCAN", "program": "dft", "known_error": "On metals with no moment on V to Ni or in an f shell in our tests, it told rightly whether a magnet has a net moment or is an antiferromagnet in 4 of 7, gave moments to 7 of 18 that have no magnetic order, and made weak magnets' moments several times too large. Its competing phases and elements may have used one too. Put on one zero, their energies agreed within 0.13 meV per atom in nine of ten, but about one magnetic run in fifty ended in another state."}, "notes": ["The moments are spins alone, and a site's is that within a sphere whose radius is about 0.4 of its atom's shortest bond.", "A label such as Sc1 counts that element's sites, in the structure's order."], "caution": "Some of these results are doubtful; see the notes after them.", "values": {"magnetic_order": "ferromagnetic", "kind_of_order_is_decided_in_this_method": false, "net_moment_μB_per_formula_unit": 1.82, "magnetisation_T": 0.18, "site_moments_μB": {"Sc1": 0.17, "Sc2": 0.13, "Mg": 0.07}, "spin_polarisation_at_fermi_level_percent": -25, "list_of_orders": [{"order": "parallel spins", "energy_meV_per_magnetic_atom": 0}, {"order": "no moments", "energy_meV_per_magnetic_atom": 6.9}]}, "structure": {"cell": {"a": 14.339, "b": 5.546, "c": 6.218, "beta": 104.82}, "sites": [["Sc", "8f", 0.1066, 0.0739, 0.9415], ["Sc", "8f", 0.2039, 0.4322, 0.6688], ["Mg", "4e", 0, 0.4179, 0.25], ["O", "4c", 0.25, 0.25, 0]], "relaxed_in": "r²SCAN", "starting_structure": "a calculated one from the Alexandria database"}, "ground_state": {"method": "r²SCAN", "program": "dft", "energy_above_hull_meV_per_atom": 67}, "notes_on_the_results": {"notes": ["By their coarse meshes of k-points, the list's energies can be several meV off.", "The polarisation is averaged over about 0.1 eV, and is negative since it favours the minority spin.", "The magnetic order is undecided, since the lowest states are too close to rank with confidence. One of them has no moments, and the values are for another. The pairs that O bridges at over 140° are Sc–O–Sc at 4.44 Å (180°) and 4.47 Å (180°). DFT often gives a metal weak moments that the real one lacks, so this one's may not be real.", "No state is clearly lower than this one, of those found from 11 collinear starts. The list's distances and energies, per Sc, are from rougher runs with fewer k-points, on the structure relaxed from parallel spins. With the two compared states relaxed and with the full k-points, the best other state lies 2.5 meV per Sc higher. One rougher run, whose opposed spins are slight within the atomic spheres, ended 0.9 meV per Sc above parallel spins, and isn't counted among the other states."]}}